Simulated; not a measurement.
{"formula": "BaAsS3", "space_group": "P2_1/c", "property": "spin–orbit splittings at the band edges", "method": {"name": "r²SCAN with spin–orbit coupling", "program": "dft", "known_error": "In our tests on 11 semiconductors with no atom heavier than tellurium, r²SCAN's split-off energies were typically 5% under the measured ones (in Carrier and Wei, arXiv:cond-mat/0403409), while its gaps are usually too narrow, and its spin splittings have had only one test against measurement (Sakano et al., arXiv:1205.3005)."}, "notes": ["The bands, and so the gap, were made self-consistent with spin–orbit coupling, with no atom moved.", "The crystal has an inversion, which with time reversal keeps every level twofold, so no band's spins are split.", "Coordinates of k are in the reciprocal axes of the conventional cell.", "The remaining notes are on the crystal's structure and ground state.", "The gap in r²SCAN+rVV10 is typically 20 to 30% too narrow, by our tests."], "values": {"r²SCAN_gap_without_the_coupling_eV": 2.57, "r²SCAN_gap_with_the_coupling_eV": 2.57, "valence_top_at": "near k = (0.46, 0, −0.42)", "conduction_bottom_at": "near k = (0.42, 0, −0.83)", "valence_spin_splitting_meV": 0, "valence_spin_splitting_coefficient_α_eV_Å": 0, "conduction_spin_splitting_meV": 0, "conduction_spin_splitting_coefficient_α_eV_Å": 0}, "structure": {"cell": {"a": 6.866, "b": 7.967, "c": 11.944, "beta": 123.69}, "sites": [["Ba", "4e", 0.2004, 0.1068, 0.247], ["As", "4e", 0.1303, 0.6149, 0.0685], ["S", "4e", 0.1118, 0.1971, 0.95], ["S", "4e", 0.2972, 0.6976, 0.9698], ["S", "4e", 0.3517, 0.5114, 0.2665]], "relaxed_in": "r²SCAN+rVV10", "starting_structure": "a calculated one from the Alexandria database"}, "ground_state": {"method": "r²SCAN+rVV10", "program": "dft", "energy_above_hull_meV_per_atom": 5, "magnetic_order": "none"}, "notes_on_the_results": {"notes": ["Without the coupling, neither edge is a threefold level that lies clear of the other bands, so no split-off energy is given."]}, "run_times": {"this_property": ["r²SCAN single point (20 atoms, 24 k-points): 16 s on 4 vCPUs (AMD EPYC).", "r²SCAN single point (20 atoms, 72 k-points): 11 s on 16 vCPUs (AMD EPYC).", "r²SCAN single point with band energies, 3 runs (20 atoms, 24 k-points): from 13 s (bands at 40 k-points) to 17 s (bands at 54 k-points) on 16 vCPUs (AMD EPYC), summing to 44 s.", "r²SCAN+SOC single point with band energies (20 atoms, 24 k-points, with a search for the band edges over many further k-points): 28 s on 16 vCPUs (AMD EPYC).", "Together these used 23 vCPU-minutes."]}}